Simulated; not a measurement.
{"formula": "K4ScNp3S8", "space_group": "R-3m", "property": "refractive index and optical absorption", "method": {"name": "r²SCAN+rVV10 by independent particles, moved to HSE06's gap, without excitons, local fields, phonons or spin–orbit coupling", "program": "dft", "known_error": "In our test on PbTe, whose gap spin–orbit coupling nearly closes, this method falsely made it a solar cell of 28% efficiency."}, "notes": ["Spin–orbit coupling, which is left out, splits a partly filled f shell, and may change the gap and this spectrum markedly.", "The onsets share the error of HSE06's gap. We have no test on such magnets, and in our tests on four magnetic dioxides of actinides HSE06 missed the measured gap by 0.3 eV on average.", "The remaining notes are on the crystal's structure and ground state.", "A partly filled 5f shell has several states in r²SCAN, and a calculation can end in one that is up to 0.1 eV per atom above the lowest, with another gap and another ranking of the magnetic orders.", "The ground state's moments on neptunium are the spins alone, without the orbital moments that spin–orbit coupling brings. The real moments on neptunium, and their order, may be quite different, or they may vanish.", "r²SCAN puts the filled 5f levels of neptunium too high and the empty ones too low, so the real gap may be much wider than r²SCAN's.", "The ground state's two gaps alone don't show whether spin–orbit coupling has inverted the bands.", "With spin–orbit coupling a gap in r²SCAN+rVV10 is usually too narrow, unless the bands are inverted, so it needn't be nearer the real one than the gap without.", "r²SCAN+rVV10 can choose the wrong magnetic order, or give one to a crystal that really has none."], "caution": "Some of these results are doubtful; see the notes after them.", "values": {"refractive_index_at_long_wavelengths": 2.48, "electronic_permittivity": 6.17, "refractive_index_at_589_nm": 2.87, "refractive_index_at_589_nm_by_polarisation": {"across c": 3.16, "along c": 2.26}, "birefringence_at_long_wavelengths": 0.502, "birefringence_at_589_nm": 0.906, "abbe_number": null, "onset_of_direct_absorption_at_1_per_μm_eV": 1.28, "onset_above_band_gap_eV": 0.09, "onset_of_direct_absorption_at_10_per_μm_eV": 1.79, "direct_absorption_at_589_nm_per_μm": 19, "efficiency_of_an_ideal_solar_cell_0.5_μm_thick_by_direct_absorption_percent": 30.0}, "structure": {"cell": {"a": 8.139, "c": 21.72}, "sites": [["K", "3a", 0, 0, 0], ["K", "9e", 0.5, 0, 0], ["Sc", "3b", 0, 0, 0.5], ["Np", "9d", 0.5, 0, 0.5], ["S", "6c", 0, 0, 0.2364], ["S", "18h", 0.1584, 0.8416, 0.5672]], "relaxed_in": "r²SCAN+rVV10", "starting_structure": "a calculated one from the Alexandria database"}, "ground_state": {"method": "r²SCAN+rVV10", "program": "dft", "energy_above_hull_meV_per_atom": 12, "magnetic_order": "ferromagnetic", "kind_of_order_is_decided_in_this_method": false}, "notes_on_the_results": {"notes": ["Spin–orbit coupling takes much of r²SCAN+rVV10's gap, so this spectrum, which lacks it, may be far from the real one.", "Every transition is moved up by 0.84 eV, which makes the least direct gap 1.19 eV, as in HSE06. That is also its band gap. The calculated cell is nearly 4 copies of a smaller one, whose bands it folds together, so the least direct gap here may be an indirect gap of that smaller cell.", "The transition across r²SCAN+rVV10's least direct gap, at Γ in this cell's folded zone, is weak: its Kane energy 2|p|²/m is 0.18 eV, as a mean over polarisations (0.27 across c and 0.00 along c). That is summed over the 2 transitions within about 0.03 eV of the lowest. The first transition at that point whose mean Kane energy is 1 eV or more lies 0.33 eV higher.", "Some polarisation reaches 1 per μm at 1.24 eV, and at 1.95 eV all of them do, a spread of 0.71 eV. By axis, it is first reached at 1.24 eV across c and 1.95 eV along c.", "Up to 8 eV, the mean ε₂, smoothed by 0.1 eV, has peaks of 5.2 at 2.3 eV and 5.1 at 5.8 eV.", "Light of 589 nm lies above the direct gap, so the index there is the real part of a complex one, which we haven't tested and which can change fast with the wavelength. The mean index doesn't rise from 656 nm to 486, where it is 2.76 and 1.97, so it has no Abbe number.", "Sunlight (AM1.5G) offers 40.7 mA/cm² above the band gap of 1.19 eV, of which a film 500 nm thick on a mirror, with no reflection at its front, absorbs 36.6. With only the radiative loss of a perfect absorber with that gap, a film's efficiency would be 30.0%. That is as uncertain as the absorption near the edge.", "The shift exceeds the gap that it corrects, so the strength of the absorption near the edge is uncertain. Where that absorption is strong, the index is uncertain too, even at long wavelengths. In a magnet one shift for all transitions is crude, and those within an ion's own shell, which colour many such crystals, are missing. With Np, spin–orbit coupling could lower the edge by anything from almost nothing to about 1.2 eV, and no value from this spectrum is corrected for that. If p, d or f levels of Np form a band edge, spin–orbit coupling mixes them, which can brighten a weak or forbidden transition, though not one that parity forbids, and can shrink the spread between polarisations. r²SCAN+rVV10 misplaces the f levels of Np, so the transitions from or to them are unreliable.", "The remaining notes are on the crystal's structure and ground state.", "The magnetic order is undecided, since the lowest states are too close to rank with confidence.", "The gap depends on the order: in r²SCAN+rVV10 and on the same k-points, another state, with opposed spins and no net moment, has a gap that is 0.13 eV wider."]}, "run_times": {"this_property": ["HSE06 single point with band energies, 2 runs (16 atoms, 16 k-points, bands at 2 k-points, spin-polarised): 3.9 to 7.1 min each on 16 vCPUs (Intel Xeon).", "PBEsol+U single point, 2 runs (16 atoms, 9 k-points, spin-polarised): 16 s to 2.9 min each on 4 vCPUs (Intel Xeon).", "PBEsol+U search for the lowest filling of the orbitals (16 atoms, 9 k-points, spin-polarised, light settings): 1.9 min on 4 vCPUs (Intel Xeon).", "r²SCAN+rVV10 single point with independent-particle optics, 2 runs (16 atoms, 100 k-points, spin-polarised): 1.9 min (1 k-point for the optics, 62 empty bands) and 17 min (116 empty bands, k·p interpolation between the k-points) on 16 vCPUs (Intel Xeon).", "Together these used 8.3 vCPU-hours."]}}